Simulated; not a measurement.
{"formula": "LiLaBe2H8", "space_group": "P-3", "property": "electric field gradients and quadrupole couplings", "method": {"name": "r²SCAN", "program": "dft", "known_error": "In our tests on 74 crystals, 83 quadrupole couplings of various elements lay typically 10% from the measured ones, and within 25% four times in five, though small ones can be far off."}, "notes": ["The gradients are for atoms at rest. Vzz is the tensor's principal value of largest size. A coupling is the size of eQVzz/h, for the isotope's tabulated quadrupole moment Q (Stone, IAEA, INDC(NDS)-0833, 2021). A site's number counts its element's sites in the structure's order.", "Our tests had no ²H.", "The remaining notes are on the crystal's structure and ground state.", "The gap in r²SCAN is typically 20 to 30% too narrow, by our tests."], "values": {"sites": {"Li": {"Vzz_1e21_V_per_m2": -0.05, "asymmetry": 0.0, "isotope": "7Li", "quadrupole_coupling_size_MHz": 0.048, "highest_NQR_line_MHz": 0.024}, "La": {"Vzz_1e21_V_per_m2": -10.1, "asymmetry": 0.0, "Vzz_axis": "along c", "isotope": "139La", "quadrupole_coupling_size_MHz": 50.5, "highest_NQR_line_MHz": 10.8}, "Be": {"Vzz_1e21_V_per_m2": 0.49, "asymmetry": 0.0, "isotope": "9Be", "quadrupole_coupling_size_MHz": 0.627, "highest_NQR_line_MHz": 0.313}, "H1": {"Vzz_1e21_V_per_m2": 0.46, "asymmetry": 0.0, "isotope": "2H", "quadrupole_coupling_size_MHz": 0.032, "highest_NQR_line_MHz": 0.024}, "H2": {"Vzz_1e21_V_per_m2": 0.95, "asymmetry": 0.37, "isotope": "2H", "quadrupole_coupling_size_MHz": 0.065, "highest_NQR_line_MHz": 0.055}}}, "structure": {"cell": {"a": 4.499, "c": 6.676}, "sites": [["Li", "1a", 0, 0, 0], ["La", "1b", 0, 0, 0.5], ["Be", "2d", "1/3", "2/3", 0.2487], ["H", "2d", "1/3", "2/3", 0.4735], ["H", "6g", 0.0675, 0.3316, 0.2045]], "relaxed_in": "r²SCAN", "starting_structure": "a calculated one from the Alexandria database"}, "ground_state": {"method": "r²SCAN", "program": "dft", "energy_above_hull_meV_per_atom": 0, "magnetic_order": "none"}, "run_times": {"this_property": ["r²SCAN single point with electric field gradients (12 atoms, 375 k-points): 11 s on 4 vCPUs (Intel Xeon)."]}}